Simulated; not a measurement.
{"formula": "Y8Ge5Sb", "space_group": "I-4", "property": "Mössbauer parameters", "of": {"nucleus": "121Sb"}, "method": {"name": "r²SCAN", "program": "dft", "known_error": "In our tests its isomer shifts missed 16 measured ones by 0.5 mm/s on average, and its quadrupole couplings missed 83 measured ones of various elements, three of them Sb's, by 10% in the median."}, "notes": ["The parameters are for atoms at rest. Velocities are for the γ ray of 37.13 keV. The coupling is eQVzz, for the ground level's tabulated quadrupole moment Q of −543 mb (Stone, IAEA, INDC(NDS)-0833, 2021).", "The hyperfine field rests on the calculated magnetic order, leaves out its orbital and dipolar parts, and isn't given as a value. At Sb in Pd₂MnSb it was 15% too large (Phys. Rev. C 13, OSTI 7362589).", "The isomer shift is against InSb, from the density at the nucleus by a straight line that is fitted to the measured shifts of 16 sites. In our tests that line put InSb itself at +0.47 mm/s, and not at zero. How well it ranks similar crystals hasn't been tested.", "Spin–orbit coupling is left out, which can move the gradients at and beside Sb. In our tests it moved some heavy elements' by next to nothing, and Bi's in Bi₂Se₃ by over half.", "The gradients are those of the magnetic state, whose order, uneven filling of the orbitals or slight distortion can give a site a gradient or an asymmetry that the structure's symmetry forbids."], "caution": "The crystal's structure or ground state is in some doubt; see the notes after the results.", "values": {"sites": {"Sb": {"isomer_shift_mm_per_s": 1.55, "quadrupole_coupling_mm_per_s": -3.81, "Vzz_1e21_V_per_m2": 8.68, "asymmetry": 0, "Vzz_axis": "along c", "contact_hyperfine_field_T": null}}}, "structure": {"cell": {"a": 8.946, "c": 8.841}, "sites": [["Y", "8g", 0.0645, 0.3123, 0.9366], ["Y", "8g", 0.0685, 0.1733, 0.3133], ["Ge", "2a", 0, 0, 0], ["Ge", "8g", 0.129, 0.2502, 0.6244], ["Sb", "2c", 0, 0.5, 0.25]], "relaxed_in": "r²SCAN", "starting_structure": "a calculated one from the Alexandria database"}, "ground_state": {"method": "r²SCAN", "program": "dft", "energy_above_hull_meV_per_atom": 19, "magnetic_order": "ferromagnetic", "kind_of_order_is_decided_in_this_method": false}, "notes_on_the_results": {"notes": ["At Sb the calculation gives a contact hyperfine field of −2.5 T, counted as positive along the crystal's net spin moment.", "By Löwdin's projections, Sb's valence shell holds 1.49 s and 3.93 p electrons, of which the p orbital along the axis of Vzz holds 1.29 electrons, and the two across it 1.32 each on average. These counts move charge from anions to cations, so they compare only between sites with like neighbours, and to about 0.03 electron. In our tests an imbalance of under 0.2 electron followed the gradient poorly. In a few test crystals an s electron was worth about −19 mm/s of shift, and a p electron +1.", "The remaining notes are on the crystal's structure and ground state.", "The magnetic order is undecided, since no order with opposed spins was tried. DFT often gives a metal weak moments that the real one lacks, so this one's may not be real."]}, "run_times": {"this_property": ["r²SCAN single point with electric field gradients, 2 runs (14 atoms, spin-polarised): 58 s (256 k-points) and 1.7 min (500 k-points) on 16 vCPUs (AMD EPYC).", "r²SCAN single point (14 atoms, 256 k-points, spin-polarised): 79 s on 16 vCPUs (AMD EPYC).", "Together these used 64 vCPU-minutes."]}}